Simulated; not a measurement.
{"formula": "InUBr5", "space_group": "C2/c", "property": "band gap", "method": {"name": "HSE06, without phonons or spin–orbit coupling", "program": "dft", "known_error": "We have no test on such magnets, and in our tests on four magnetic dioxides of actinides HSE06 missed the measured gap by 0.3 eV on average."}, "notes": ["Spin–orbit coupling, which is left out, splits a partly filled f shell, and may change this gap markedly.", "Coordinates of k are in the reciprocal axes of the conventional cell.", "The remaining notes are on the crystal's structure and ground state.", "The ground state's moments on uranium are the spins alone, without the orbital moments that spin–orbit coupling brings. The real moments on uranium, and their order, may be quite different, or they may vanish.", "r²SCAN+U can choose the wrong magnetic order, or give one to a crystal that really has none."], "caution": "The crystal's structure or ground state is in some doubt; see the notes after the results.", "values": {"band_gap_eV": 2.63, "gap_type": "direct", "valence_top_at": "zone-boundary point k = (1, 0, 0)", "conduction_bottom_at": "zone-boundary point k = (1, 0, 0)", "least_direct_gap_eV": 2.63, "band_gap_with_spin_orbit_eV": null, "sizes_of_the_largest_moments_within_atomic_spheres_μB": {"U": 1.94}}, "structure": {"cell": {"a": 12.489, "b": 8.604, "c": 11.266, "beta": 113.59}, "sites": [["In", "4e", 0, 0.4765, 0.25], ["U", "4a", 0, 0, 0], ["Br", "4e", 0, 0.0827, 0.25], ["Br", "8f", 0.0882, 0.295, 1.0019], ["Br", "8f", 0.2196, 0.1169, 0.6261]], "relaxed_in": "r²SCAN+U (U = 1 eV on uranium)", "starting_structure": "a calculated one from the Alexandria database"}, "ground_state": {"method": "r²SCAN+U", "program": "dft", "energy_above_hull_meV_per_atom": 102, "band_gap_eV": 1.58, "band_gap_with_spin_orbit_eV": 1.46, "magnetic_order": "antiferromagnetic", "kind_of_order_is_decided_in_this_method": false}, "notes_on_the_results": {"notes": ["The conduction bands are as low at the zone-boundary point k = (1, 0, −0.5), to within 0.01 eV.", "HSE06 with spin–orbit coupling isn't set up here for magnets. The change that the coupling makes in r²SCAN+U would leave a gap of 2.51 eV, but what it does to this partly filled shell there needn't hold in HSE06.", "The remaining notes are on the crystal's structure and ground state.", "The magnetic order is undecided, since the lowest states are too close to rank with confidence.", "The gap depends on the order: in r²SCAN+U and on the same k-points, another state, with a net moment of 2.0 μB per formula unit, has a gap that is 0.12 eV narrower."]}, "run_times": {"this_property": ["HSE06 single point with band energies (14 atoms, 16 k-points, bands at 3 k-points, spin-polarised): 31 min on 16 vCPUs (Intel Xeon).", "HSE06 single point with band energies (14 atoms, 16 k-points, bands at 4 k-points, spin-polarised): 21 min on 32 vCPUs (Intel Xeon).", "PBEsol+U single point, 2 runs (14 atoms, 9 k-points, spin-polarised): 21 s to 4.5 min each on 4 vCPUs (Intel Xeon).", "PBEsol+U search for the lowest filling of the orbitals (14 atoms, 9 k-points, spin-polarised, light settings): 5.5 min on 4 vCPUs (Intel Xeon).", "Together these used 20 vCPU-hours."]}}